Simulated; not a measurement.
{"formula": "C13H8N2O5", "space_group": "Fdd2", "property": "effective masses", "method": {"name": "r²SCAN+rVV10 without spin–orbit coupling or phonons, as the bare bands' conductivity masses, averaged over each edge's carriers at 300 K", "program": "The DFT code and BoltzTraP2 26.3.1"}, "notes": ["A carrier's mass is the harmonic mean over directions.", "The distance to the next band is the least at one k-point, among the states within 0.1 eV of the edge.", "A density-of-states mass gives the effective density of states at 300 K, and can lie under the conductivity mass where a band isn't parabolic.", "Values are capped at 50 mₑ. A heavier mass is only rough, and the interpolation's noise can make it far too light.", "Coordinates of k are in the reciprocal axes of the conventional cell.", "The remaining notes are on the crystal's structure and ground state.", "In a crystal of molecules, the gap in r²SCAN+rVV10 was typically 35 to 45% narrower than by G₀W₀ in our tests."], "caution": "Some of these results are doubtful; see the notes after them.", "structure": {"cell": {"a": 12.626, "b": 30.097, "c": 6.008}, "sites": [["C", "8a", 0, 0, 0], ["C", "16b", -0.0038, 0.1833, 0.5656], ["C", "16b", 0.0287, 0.1694, 0.3557], ["C", "16b", 0.0471, 0.2167, 0.6827], ["C", "16b", 0.0841, 0.4753, 0.6218], ["C", "16b", 0.118, 0.4881, 0.8337], ["C", "16b", 0.1144, 0.1906, 0.26], ["H", "16b", -0.0116, 0.1425, 0.2713], ["H", "16b", 0.0204, 0.2258, 0.8472], ["H", "16b", 0.0806, 0.0154, 0.4202], ["H", "16b", 0.1079, 0.4307, 0.3467], ["O", "8a", 0, 0, 0.7961], ["O", "16b", 0.1144, 0.3297, 0.365], ["O", "16b", 0.1052, 0.1155, 0.8094], ["N", "16b", 0.0938, 0.3389, 0.1709]], "relaxed_in": "r²SCAN+rVV10", "starting_structure": "a measured one from the Crystallography Open Database"}, "values": {"electron_mass_mₑ": 3.3, "electron_masses_by_direction_mₑ": {"along a": 2.2, "along b": 3.0, "along c": 8.5}, "electron_density_of_states_mass_mₑ": 3.5, "effective_density_of_conduction_states_at_300_K_per_cm3": 1.6e+20, "conduction_bottom_at": "Γ", "distance_to_the_next_conduction_band_eV": 0.0, "hole_mass_mₑ": "over 50", "hole_masses_by_direction_mₑ": {"along c": 24, "along b": "over 50", "along a": "over 50"}, "hole_density_of_states_mass_mₑ": 19, "effective_density_of_valence_states_at_300_K_per_cm3": 2.1e+21, "valence_top_at": "near k = (0.41, 0, 0)", "distance_to_the_next_valence_band_eV": 0.0}, "ground_state": {"method": "r²SCAN+rVV10", "program": "dft", "energy_above_hull_meV_per_atom": 473, "magnetic_order": "none"}, "notes_on_the_results": {"notes": ["The valence band comes within 0.02 eV of its top at Γ too.", "Holes, whose edge lies at a point near k = (0.41, 0, 0): 24.1 mₑ along c, 180 along b and 270 along a, with a harmonic mean of 59. Their band comes within 0.02 eV of that edge at Γ, where the gap counts as direct. Their density-of-states mass, with all bands and valleys, is 18.9 mₑ. At the edge's own wavevector, the next band lies 0.03 eV lower. Among the states within 0.1 eV of the edge, that vertical distance falls to zero.", "HSE06 puts the valence top at zone-boundary point k = (1, 1, 0), so the holes' masses may differ from these.", "The remaining notes are on the crystal's structure and ground state.", "Its volume ends 6% smaller than in the measured structure from which it began. The calculation leaves out thermal and zero-point expansion."], "on_the_method": {"known_error": "We have no test on crystals of molecules or on bands as narrow as its electrons' and holes', whose masses depend strongly on the functional, and whose real carriers often hop as small polarons."}}, "run_times": {"this_property": ["r²SCAN+rVV10 single point with band energies, 7 runs (56 atoms, 20 k-points): from 13 s (bands at 1 k-point) to 4.3 min (bands at 320 k-points) on 16 vCPUs (Intel Xeon), summing to 11 min.", "BoltzTraP2, band interpolation and Boltzmann transport (56 atoms, 9 bands, 223 irreducible k-points): 16 s on 4 vCPUs (AMD EPYC).", "Together these used 3.1 vCPU-hours."]}}